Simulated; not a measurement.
{"formula": "Ge2SeS", "space_group": "Pmc2_1", "property": "relaxed structure and formation energy", "method": {"name": "r²SCAN+rVV10", "program": "dft", "known_error": "On layered crystals in our tests, it missed measured formation enthalpies by 0.08 eV per atom and volumes by 1.9% on average. Its competing phases and elements may have used one too. Put on one zero, their energies agreed within 0.13 meV per atom in nine of ten, but about one magnetic run in fifty ended in another state."}, "notes": ["A learned potential took the relaxation's first steps, and DFT finished it. No distortion of lower symmetry was looked for, except any that an order of spins or orbitals brings, so the crystal may be unstable against one.", "The hull is built from a list of measured and predicted phases of these elements, in the same method. Most of those were relaxed by a learned potential and then loosely by DFT, which in a few left the potential's cell as it was.", "A label such as Ge1 counts that element's sites, in the structure's order.", "The formation energy is relative to diamond Ge, trigonal Se and orthorhombic S₈.", "Our list of phases has no other structure of this formula, so none was compared.", "The relaxed crystal is itself among the listed phases, one from the Materials Project.", "The gap in r²SCAN+rVV10 is typically 20 to 30% too narrow, by our tests."], "structure": {"cell": {"a": 3.703, "b": 4.499, "c": 10.748}, "sites": [["Ge", "2a", 0, 0.1086, 0], ["Ge", "2b", 0.5, 0.3558, 0.2485], ["Se", "2a", 0, 0.2617, 0.7685], ["S", "2b", 0.5, 0.2392, 0.4682]], "relaxed_in": "r²SCAN+rVV10", "before_relaxation": {"source": "a calculated one from the Materials Project", "space_group": "Pmc2_1", "cell": {"a": 3.7, "b": 4.599, "c": 10.965}, "sites": [["Ge", "2a", 0, 0.104, 0], ["Ge", "2b", 0.5, 0.3611, 0.2557], ["Se", "2a", 0, 0.2634, 0.7742], ["S", "2b", 0.5, 0.2371, 0.4698]]}}, "values": {"formation_energy_eV_per_atom": -0.24, "energy_above_hull_meV_per_atom": 31, "cohesive_energy_eV_per_atom": 3.72, "band_gap_eV": 1.24, "gap_is_direct": true, "least_direct_gap_eV": 1.24, "density_g_per_cm3": 4.75, "volume_Å3_per_atom": 22.38, "magnetic_order": "none", "dimensions_of_bonding": 2, "is_polar": true, "nearest_neighbours_Å": {"Ge–S": 2.42, "Ge–Se": 2.54}, "neighbours": {"Ge1": "2 S at 2.45 Å and 1 Se at 2.58 Å [GeS₂Se trigonal pyramid]", "Ge2": "1 S at 2.42 Å and 2 Se at 2.54 Å [GeSSe₂ trigonal pyramid]", "Se": "3 Ge (2 at 2.54 and 1 at 2.58 Å)", "S": "3 Ge (1 at 2.42 and 2 at 2.45 Å)"}, "shortest_distances_of_other_pairs_Å": {"Ge–Ge": 3.44}, "lowest_mixture_of_other_formulas": [{"formula": "GeSe", "space_group": "R-3m", "share_of_atoms": 0.5, "formation_energy_eV_per_atom": -0.242, "structure_is_from": "Alexandria"}, {"formula": "GeS2", "space_group": "I-42d", "share_of_atoms": 0.375, "formation_energy_eV_per_atom": -0.399, "structure_is_from": "the Materials Project"}, {"formula": "Ge", "share_of_atoms": 0.125}], "energy_above_that_mixture_meV_per_atom": 31}, "measured": ["Measured on Ge2SeS (alloy, Pnma): band gap 1.28 eV (optical absorption).", "Measured on Ge2SeS (alloy, Pnma): band gap 1.38 eV (polarised absorption and photoreflectance).", "Measured on Ge2SeS (alloy, Pnma): smallest direct gap 1.38 eV (polarised absorption and photoreflectance)."], "notes_on_the_results": {"notes": ["Through its 1 Se and 2 S, Ge1 shares corners with 6 Ge (Ge–S/Se–Ge 98 to 106°). Through its 2 Se and 1 S, Ge2 shares corners with 6 Ge (Ge–Se/S–Ge 94 to 106°).", "The strongest bonds, judged by their lengths, form layers, and the shortest contact between those is Ge–Se at 3.33 Å.", "The GeSe in the mixture lies 29 meV per atom below a measured form, which is in space group Pnma (COD 1528768).", "No moments survive from a start with parallel spins.", "The band gap is direct, at Γ."]}, "run_times": {"relaxation_and_ground_state": ["The learned potential PET-MAD, first guess at the structure, which DFT may not use (8 atoms): 12 s on 4 vCPUs (AMD EPYC).", "r²SCAN+rVV10 single point (8 atoms, 60 k-points, spin-polarised): 17 s on 4 vCPUs (Intel Xeon Platinum 8488C).", "r²SCAN+rVV10 relaxation, 2 runs (8 atoms): 25 s (60 k-points, 12 steps) and 66 s (210 k-points, 9 steps) on 4 vCPUs.", "r²SCAN+rVV10 single point with band energies, 4 runs (8 atoms, 60 k-points): from 7 s (bands at 5 k-points) to 8 s (bands at 10 k-points) on 4 vCPUs, summing to 31 s.", "Together these used 10 vCPU-minutes."]}}